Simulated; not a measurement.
{"formula": "C10H10Cl4MnN2", "space_group": "C2/c", "property": "surface energy and band edges", "of": {"face": "(2 2 -1)", "termination": "H (out of HCl), with 2 H (out of CH2) at 0.29 Å, HCl2 (out of CNH2Cl2) at 0.51 Å, 4 C (out of MnC6) at 0.89 Å, H (out of NH) at 1.25 Å, N (out of NH) at 1.37 Å, MnC2 (out of MnC6) at 1.71 Å, CNH (out of CNH2Cl2) at 2.05 Å, C (out of CH2) at 2.27 Å, H at 2.50 Å, Cl (out of HCl) at 2.62 Å and C at 2.79 Å beneath it as cut"}, "method": {"name": "r²SCAN+rVV10 on a slab", "program": "dft"}, "notes": ["The cut isn't flat, but goes round some atoms.", "The cut breaks 1.4 Mn–Cl (2.59 Å) bonds per nm², besides 2.9 H–Cl (2.55 Å) contacts, for the two new faces together.", "The slab is bare and stoichiometric. A learned potential (PET-OMat) chose its cut and starting positions, from which r²SCAN+rVV10 relaxed it, with its middle held.", "The remaining notes are on the crystal's structure and ground state.", "Without a U, the gap in r²SCAN+rVV10 of a compound with moments on an open d shell can be several times too narrow.", "r²SCAN+rVV10 can choose the wrong magnetic order, or give one to a crystal that really has none."], "caution": "The crystal's structure or ground state is in some doubt; see the notes after the results.", "structure": {"cell": {"a": 15.368, "b": 12.605, "c": 6.797, "beta": 114.12}, "sites": [["N", "8f", 0.2316, 0.0842, 0.1419], ["H", "8f", 0.0501, 0.2485, 0.9069], ["H", "8f", 0.0754, 0.0899, 0.3258], ["H", "8f", 0.2165, 0.2437, 0.1862], ["H", "8f", 0.1994, 0.4132, 0.7415], ["H", "8f", 0.2422, 0.0769, 0.6005], ["Mn", "4e", 0, 0.419, 0.25], ["C", "8f", 0.0487, 0.0801, 0.835], ["C", "8f", 0.0891, 0.1747, 0.9395], ["C", "8f", 0.1028, 0.0132, 0.3958], ["C", "8f", 0.1812, 0.1744, 0.0949], ["C", "8f", 0.1952, 0.0088, 0.5488], ["Cl", "8f", 0.0998, 0.4394, 0.0233], ["Cl", "8f", 0.1115, 0.2831, 0.4825]], "relaxed_in": "r²SCAN+rVV10", "starting_structure": "a measured one from the Crystallography Open Database", "slab": {"atoms": 270, "thickness_A": 21.8, "surface_cell": {"a": 9.94, "b": 14.08, "gamma": 99.6}}}, "values": {"surface_energy_J_per_m2": null, "ionisation_energy_eV": null, "electron_affinity_eV": null}, "ground_state": {"method": "r²SCAN+rVV10", "program": "dft", "energy_above_hull_meV_per_atom": 181, "magnetic_order": "antiferromagnetic", "kind_of_order_is_decided_in_this_method": false}, "notes_on_the_results": {"notes": ["The slab, or the cell that it's set against, may not have kept the crystal's state of spins and orbitals, since the slab has under a quarter of that cell's gap. More than 3.5 Å below the face, neighbouring atoms move 0.5 Å against each other as the slab relaxes, so it may no longer be a piece of this crystal. So its figures are unreliable, and none is given as a value.", "The remaining notes are on the crystal's structure and ground state.", "The magnetic order is undecided, since the lowest states are too close to rank with confidence.", "The gap depends on the order: in r²SCAN+rVV10 and on the same k-points, another state, with a net moment of 5.0 μB per formula unit, has a gap that is 0.06 eV narrower."], "on_the_method": {"known_error": "None applies, since it gives no value."}}, "run_times": {"this_property": ["The learned potential PET-OMat, first guess at the structure, which DFT may not use (54 atoms): 23 s on 4 vCPUs (AMD EPYC).", "The learned potential PET-OMat, screening and relaxations of candidate slabs, 6 runs: from 7 s (at most 96 atoms) to 24 min (at most 200 atoms, 12 faces) on 16 vCPUs, summing to 41 min.", "r²SCAN+rVV10 relaxation in a fixed cell, 8 runs (spin-polarised, cell with vacuum): from 2.4 min (108 atoms, 12 k-points, 10 steps) to 45 min (162 atoms, 6 k-points, 31 steps) on 16 vCPUs, summing to 2.6 h.", "r²SCAN+rVV10 relaxation in a fixed cell (270 atoms, 12 k-points, spin-polarised, cell with vacuum, 9 steps): 26 min on 32 vCPUs (Intel Xeon).", "r²SCAN+rVV10 single point, 14 runs (spin-polarised): from 24 s (54 atoms, 54 k-points) to 19 min (162 atoms, 24 k-points, cell with vacuum) on 16 vCPUs, summing to 63 min.", "r²SCAN+rVV10 single point (270 atoms, 24 k-points, spin-polarised, cell with vacuum): 26 min on 32 vCPUs (Intel Xeon).", "r²SCAN+rVV10 single point with band energies, 5 runs (spin-polarised): from 21 s (54 atoms, 12 k-points, bands at 1 k-point) to 17 min (270 atoms, 6 k-points, bands at 14 k-points, cell with vacuum) on 16 vCPUs, summing to 29 min.", "r²SCAN+rVV10 single point with band energies (270 atoms, 24 k-points, bands at 14 k-points, spin-polarised, cell with vacuum): 29 min on 32 vCPUs (Intel Xeon).", "HSE06 single point with band energies (54 atoms, 12 k-points, bands at 4 k-points, spin-polarised): 2.0 min on 16 vCPUs (Intel Xeon).", "HSE06 single point, 3 runs (spin-polarised, cell with vacuum): from 7.1 min (108 atoms, 6 k-points) to 16 min (162 atoms, 4 k-points) on 16 vCPUs (Intel Xeon), summing to 31 min.", "Together these used 130 vCPU-hours.", "These runs were for 4 cuts of its faces together."]}}